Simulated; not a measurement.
{"formula": "RbCrCl3", "space_group": "C2/c", "property": "relaxed structure and formation energy", "method": {"name": "r²SCAN+U+rVV10 (U = 1 eV on Cr)", "program": "dft", "known_error": "On oxides and halides with a U in our tests, it missed measured formation enthalpies by 0.03 eV per atom and volumes by 2% on average. Its competing phases and elements may have used one too. Put on one zero, their energies agreed within 0.13 meV per atom in nine of ten, but about one magnetic run in fifty ended in another state."}, "notes": ["A learned potential took the relaxation's first steps, and DFT finished it. No distortion of lower symmetry was looked for, except any that an order of spins or orbitals brings, so the crystal may be unstable against one.", "The hull is built from a list of measured and predicted phases of these elements, in the same method. Most of those were relaxed by a learned potential and then loosely by DFT, which in a few left the potential's cell as it was.", "The energies of the metals with a U, and of O₂, F₂ and Cl₂, each have a shift that is fitted to measured formation enthalpies.", "A label such as Cr1 counts that element's sites, in the structure's order.", "The formation energy is relative to bcc Rb, Cr's fitted energy and Cl₂'s fitted energy.", "In our tests on five chlorides and bromides, the gap in r²SCAN with a U was up to 1.5 eV too narrow.", "r²SCAN+U+rVV10 can choose the wrong magnetic order, or give one to a crystal that really has none."], "caution": "Some of these results are doubtful; see the notes after them.", "values": {"formation_energy_eV_per_atom": -1.753, "energy_above_hull_meV_per_atom": 0, "band_gap_eV": 1.56, "gap_is_direct": false, "least_direct_gap_eV": 1.63, "density_g_per_cm3": 3.12, "volume_Å3_per_atom": 25.96, "magnetic_order": "ferrimagnetic", "kind_of_order_is_decided_in_this_method": true, "net_moment_μB_per_formula_unit": 0.0, "dimensions_of_bonding": 3, "is_polar": false, "nearest_neighbours_Å": {"Cr–Cl": 2.38, "Rb–Cl": 3.32}, "neighbours": {"Rb": "12 Cl at 3.32 to 4.13 Å [distorted RbCl₁₂ anticuboctahedron]", "Cr1": "6 Cl (2 at 2.38, 2 at 2.44 and 2 at 2.75 Å) [CrCl₆ octahedron, uneven bonds, angles 81 to 99°]", "Cr2": "6 Cl (2 at 2.39, 2 at 2.43 and 2 at 2.73 Å) [CrCl₆ octahedron, uneven bonds, angles 82 to 96°]", "Cl1": "2 Cr at 2.43 and 2.44 Å (79° apart) and 3 Rb (2 at 3.49 and 1 at 3.53 Å)", "Cl2": "2 Cr at 2.39 and 2.75 Å (74° apart) and 4 Rb at 3.40 to 3.84 Å", "Cl3": "2 Cr at 2.38 and 2.73 Å (74° apart) and 4 Rb (3 at 3.32 to 3.53 and 1 at 4.09 Å)"}, "shortest_distances_of_other_pairs_Å": {"Cr–Cr": 3.11}, "lowest_mixture_of_other_formulas": [{"formula": "Rb4Cr3Cl10", "space_group": "I4/mmm", "share_of_atoms": 0.85, "formation_energy_eV_per_atom": -1.813, "structure_is_from": "Alexandria"}, {"formula": "CrCl2", "space_group": "Pnnm", "share_of_atoms": 0.15, "formation_energy_eV_per_atom": -1.346, "structure_is_from": "the Materials Project"}], "energy_above_that_mixture_meV_per_atom": -10}, "structure": {"cell": {"a": 12.089, "b": 6.941, "c": 12.392, "beta": 93.18}, "sites": [["Rb", "8f", 0.166, 0.4816, 0.3712], ["Cr", "4a", 0, 0, 0], ["Cr", "4e", 0, 0.9653, 0.25], ["Cl", "8f", 0.0789, 0.2137, 0.1399], ["Cl", "8f", 0.0842, 0.2738, 0.6428], ["Cl", "8f", 0.1674, 0.0145, 0.9073]], "relaxed_in": "r²SCAN+U+rVV10 (U = 1 eV on Cr)", "before_relaxation": {"source": "a calculated one from the Materials Project", "space_group": "C2/c", "cell": {"a": 12.249, "b": 7.012, "c": 12.75, "beta": 94.51}, "sites": [["Rb", "8f", 0.1663, 0.4802, 0.37], ["Cr", "4a", 0, 0, 0], ["Cr", "4e", 0, 0.9613, 0.25], ["Cl", "8f", 0.0761, 0.2044, 0.1419], ["Cl", "8f", 0.0834, 0.2733, 0.6472], ["Cl", "8f", 0.1649, 0.0175, 0.9135]]}}, "notes_on_the_results": {"notes": ["Through its 6 Cl, each Cr shares faces with 2 Cr. That count leaves out Rb.", "Another structure of this formula, one from the Materials Project in space group C2/m, lies 3 meV per atom above the crystal, which counts as a tie, and has nearly the same volume.", "Its opposed Cr moments are equal, as in an antiferromagnet, and it counts as ferrimagnetic only because no symmetry relates their sites.", "Occupations of the d shells' natural orbitals, out of 1 for each spin, with U = 1 eV on Cr: Cr1, majority 0.99 × 2, 0.98 × 2, 0.28 and minority 0.18, 0.09, 0.06, 0.05, 0.04; Cr2, majority 0.99 × 2, 0.98 × 2, 0.28 and minority 0.18, 0.09, 0.06, 0.05, 0.04.", "The electrons with a U may settle in several states, and this is the lowest that a search found in this cell.", "The band gap runs from the top of the valence bands at Γ in the spin of the negative moments to the bottom of the conduction bands at the zone-boundary point k = (1, 0, −0.5) in the other. The least direct gap within one spin lies at a point near k = (0.04, 0.46, 0.02). Here k is in the reciprocal axes of the conventional cell."]}, "run_times": {"relaxation_and_ground_state": ["r²SCAN+U+rVV10 single point, 20 runs (spin-polarised): from 8 s (20 atoms, 18 k-points, light settings) to 75 s (40 atoms, 50 k-points) on 16 vCPUs (AMD EPYC), summing to 6.4 min.", "r²SCAN+U+rVV10 search for the lowest filling of the orbitals, 2 runs (20 atoms, spin-polarised, light settings): 25 s (9 k-points) and 55 s (4 k-points) on 4 vCPUs (AMD EPYC).", "r²SCAN+U+rVV10 relaxation, 3 runs (spin-polarised, 6 steps): from 20 s (20 atoms, 24 k-points) to 57 s (40 atoms, 12 k-points) on 16 vCPUs (AMD EPYC), summing to 98 s.", "r²SCAN+U+rVV10 single point with band energies, 3 runs (20 atoms, 100 k-points, spin-polarised): from 29 s (bands at 15 k-points) to 40 s (bands at 36 k-points) on 16 vCPUs (AMD EPYC), summing to 1.7 min.", "Together these used 2.7 vCPU-hours."]}}